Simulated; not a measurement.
{"title": "CH₂F₂ breaking the Si–O back bond of (*O)₃SiF, on α-cristobalite SiO₂(101) with 4.9 single silanols per nm²", "sort": "cleavage of a back bond", "process": "chemical etching, by neutral molecules or atoms in a vacuum, with no ions, light or solvent", "equation": "(*O)₃SiF + CH₂F₂(g) → (*O)₂SiF₂ + *OCH₂F", "notation": "A star marks an atom that is bound to the rest of the solid, a dot a dangling bond, and (g) one molecule or atom in the gas.", "surface": "α-cristobalite SiO₂(101) with 4.9 single silanols per nm². On the reacting Si atom, F took the place of OH.", "molecules": ["CH₂F₂, difluoromethane"], "series": [{"series": "A molecule breaks one of a surface atom's bonds (the proton's relay: none; the surface: α-cristobalite SiO₂(101) with 4.9 single silanols per nm²; the site: 1; the bond: to *O (a back bond); the atom's end groups: F; the atom's bonds to the solid: 3)", "what_changes": "the etchant", "here": "CH₂F₂"}, {"series": "A molecule breaks one of a surface atom's bonds (the etchant: CH₂F₂; the proton's relay: none; the atom's end groups: F; the atom's bonds to the solid: 3; the kind of bond: one to the solid)", "what_changes": "the surface and its site", "here": "α-cristobalite SiO₂(101) with 4.9 single silanols per nm²; site 1; (*O)₃SiF; bond to *O (a back bond)"}, {"series": "A molecule breaks one of a surface atom's bonds (the etchant: CH₂F₂; the proton's relay: none; the surface: α-cristobalite SiO₂(101) with 4.9 single silanols per nm²; the site: 1; the atom's end groups at first: F; the kind of bond: one to the solid; the earlier steps' gas: HF)", "what_changes": "the number of earlier steps on that atom", "here": "0, (*O)₃SiF, bond to *O (a back bond)"}], "method": {"slab": "The slab was cut from the bulk crystal, with two sheets of tetrahedra. Its lowest layers are held at the bulk's places, and their cut bonds are capped with H. Its top was annealed with the learned potential PET-MAD-S 1.6, and r²SCAN+rVV10 then chose among several forms. For this record DFT relaxed all but the 40 held atoms of the slab's 111 (Si₃₂H₁₅O₆₃F), in a periodic cell of 12.86 by 12.86 Å at 99° (1.63 nm²) that is 25 Å high.", "dft": "Plane-wave PAW DFT in our DFT code, with a cutoff of 570 eV (around which the plane waves fade out), the Γ point alone, Gaussian smearing of 0.01 eV and a dipole correction. Each gas is one molecule in a box, at the same cutoff. Structures were converged on r²SCAN+rVV10's own forces, to 0.03 eV/Å unless a doubt says otherwise, by our optimiser, in which a learned potential only chooses the next point. Each energy is then a single point with a search for lower electronic states, magnetic ones included. The values in HSE06-D3(BJ), rev-vdW-DF2, RPBE and ωB97M-V are such single points on r²SCAN+rVV10's structures, and not those methods' own minima or saddles. RPBE has no dispersion term, so can put a state that dispersion binds, as it does a large adsorbed molecule, far too high. VASP 6.6.1 repeated r²SCAN+rVV10's single points, with its own PAW datasets and a cutoff of 600 eV.", "search": "Paths were searched with the potential PET-MAD (PET-MAD-S 1.6, learned from r²SCAN without spin), with D3(BJ) added. From 3 choices of reacting atoms it relaxed 213 poses with the bonds half made, tried to climb from 28 of them to saddles, and drove the bonds from 16 other starts, and found 30 paths, repeats included. 5 of the lowest paths were then tried in DFT. The record gives one that runs downhill from the gas if there is one, and otherwise the lowest, preferring those without side reactions. Each saddle has a negative curvature in DFT, and was followed down on both sides. A lower path, or another reaction altogether, may exist. Any barrier between the gas and the path's start wasn't searched for in DFT. Beside those counts, a second search from 40 new starts, with another learned potential, offered DFT no further path. The lowest product was also sought by a second search, from new starts.", "clusters": "A value “on a cluster” is the slab's in ωB97M-V, plus the named method's less ωB97M-V's on CH7F3O3Si2, which is cut from each structure around the reacting atoms, with H on its 5 cut bonds. A gas is its own cluster. Those runs are our DFT code's, all-electron and scalar-relativistic, with the functionals in x2c-TZVPPall with added diffuse functions, and with no counterpoise correction. CCSD(T) is on restricted Hartree–Fock orbitals, with a frozen core and frozen natural orbitals, in x2c-TZVPPall, and MP2 adds the step to x2c-QZVPPall with diffuse functions, without extrapolating. Whatever the cluster leaves out, such as most of a molecule's binding by dispersion, stays the hybrid's. As a test of the cut, the change from r²SCAN+rVV10 to ωB97M-V in the barrier differs by 0.14 eV between cluster and slab, or 5% of that value.", "zero_point_terms": "They are harmonic, from the vibrations of 11 atoms at and around the reacting bonds, with all the others held.", "warnings": "The optimiser's points go through the program's interface for dynamics, which can warn of a trajectory's energy whenever the search jumps to an unrelated structure. A real change of electronic state at a given structure shows against its single point, and is then listed as a doubt."}, "known_errors": ["Where 17 saddles from the same search were set against experiments, mostly for small molecules on silicon and metals, r²SCAN+rVV10's energy from the gas was off by 0.38 eV on average (70% of their mean size), and too low in 16. Against seven measured activation energies of eliminations from silanes, halodisilanes and germanes in the gas, r²SCAN+rVV10 with zero-point terms was off by 0.18 eV on average (8%), and missed our mark on the changes between like reactions (0.28 eV off, or about 100% of their mean size). On those molecules ωB97M-V (7%) and CCSD(T) (5%) met our marks. The highest step of one atom's removal didn't predict the measured activation energies of eight whole etches of Si and SiO₂, and missed our mark. Three of those, all by halogens or their atoms, had a stage for which no path to a stable product was found, and the other five were off by 0.8 eV on average (about 80%).", "In a random 44 steps with a whole barrier, a harder search from another seed moved that by a mean 0.04 eV (3%), and lowered no highest saddle by over 0.05 eV, but in two it found only a barrier 0.3 or 0.5 eV (5 or 48%) higher. Of eight with a partial or stray path, it lowered one by 1.05 eV (75% of those barriers' mean). Of 11 with no barrier, it gave a saddle in one. ", "Energies are electronic ones, extrapolated to no smearing, with no zero-point, thermal or entropy terms and no spin–orbit coupling. They hold for this slab and coverage, and the slab's size wasn't varied for this case."], "reacting_bonds": {"mechanism_searched": "The reacting Si atom gains F, and the O atom from which it parts gains CH₂F.", "site_and_mechanism": "directly", "bonds_to_form": ["Si81–F115", "O85–C112"], "bonds_to_break": ["F115–C112", "Si81–O85"]}, "outcome": "One saddle was found on the path.", "values": [{"quantity": "barrier", "definition": "The energy of the saddle less that of the adsorbed complex. The path itself starts 0.08 eV above the latter, and no barrier between those two was calculated.", "eV": {"r²SCAN+rVV10": 2.62, "CCSD(T) on a cluster": 2.91, "HSE06-D3(BJ)": 2.94, "rev-vdW-DF2": 2.58, "RPBE": 2.97, "ωB97M-V": 2.77, "r²SCAN+rVV10 in VASP": 2.64}, "agreement": "The slab's 4 methods with dispersion span 0.36 eV, or 14% of r²SCAN+rVV10's value.", "zero_point_term_to_add_eV": {"r²SCAN+rVV10": -0.06}}, {"quantity": "saddle's energy from the gas", "definition": "The energy of the saddle less that of the reactants apart. It's negative where the saddle lies below the gas's level.", "eV": {"r²SCAN+rVV10": 2.23, "CCSD(T) on a cluster": 2.53, "HSE06-D3(BJ)": 2.59, "rev-vdW-DF2": 2.24, "RPBE": 2.95, "ωB97M-V": 2.39, "r²SCAN+rVV10 in VASP": 2.24}, "agreement": "The slab's 4 methods with dispersion agree on the sign, and span 0.36 eV, or 16% of r²SCAN+rVV10's value. RPBE, without dispersion, has the same sign as r²SCAN+rVV10.", "zero_point_term_to_add_eV": {"r²SCAN+rVV10": -0.03}}, {"quantity": "reverse barrier", "definition": "The energy of the saddle less that of the path's end.", "eV": {"r²SCAN+rVV10": 2.05, "CCSD(T) on a cluster": 2.32, "HSE06-D3(BJ)": 2.22, "rev-vdW-DF2": 1.86, "RPBE": 1.8, "ωB97M-V": 2.17, "r²SCAN+rVV10 in VASP": 2.05}, "agreement": "The slab's 4 methods with dispersion span 0.36 eV, or 18% of r²SCAN+rVV10's value.", "zero_point_term_to_add_eV": {"r²SCAN+rVV10": -0.09}}, {"quantity": "adsorption energy", "definition": "The energy of the adsorbed complex less that of the reactants apart. It's negative where the gas binds, before it reacts. Only places near the reacting sites were searched.", "eV": {"r²SCAN+rVV10": -0.39, "CCSD(T) on a cluster": -0.38, "HSE06-D3(BJ)": -0.36, "rev-vdW-DF2": -0.34, "RPBE": -0.02, "ωB97M-V": -0.38, "r²SCAN+rVV10 in VASP": -0.4}, "agreement": "The slab's 4 methods with dispersion agree on the sign, and span 0.05 eV, or 13% of r²SCAN+rVV10's value.", "zero_point_term_to_add_eV": {"r²SCAN+rVV10": 0.03}}, {"quantity": "reaction energy", "definition": "The energy of the path's end less that of the reactants apart. It's negative where the step releases energy. The product is the minimum in which this path ends, and may not be the lowest.", "eV": {"r²SCAN+rVV10": 0.18, "CCSD(T) on a cluster": 0.21, "HSE06-D3(BJ)": 0.36, "rev-vdW-DF2": 0.38, "RPBE": 1.15, "ωB97M-V": 0.22, "r²SCAN+rVV10 in VASP": 0.18}, "agreement": "The slab's 4 methods with dispersion agree on the sign, and span 0.20 eV, or 111% of r²SCAN+rVV10's value. RPBE, without dispersion, has the same sign as r²SCAN+rVV10.", "zero_point_term_to_add_eV": {"r²SCAN+rVV10": 0.06}}], "rate_constants": {"about": "log₁₀ of rates in s⁻¹ over one saddle at one site, by harmonic transition-state theory. Each takes its method's energies, and r²SCAN+rVV10's quantum vibrations of the atoms that the zero-point terms cover, with those under 50 cm⁻¹ raised to that. The spread is that of the methods with dispersion. It isn't the whole error, since tunnelling, other paths, anharmonic motion and the other atoms' entropy are left out. None is given where a barrier is too low for the theory, or from a molecule that the method binds by under 3kT. They haven't been checked against measurements, and aren't rates of growth or etching.", "tables": [{"of": "From the gas over the saddle. It's for a free site and an ideal gas at 1 Torr, and holds while adsorbed molecules mostly desorb again. None is given where they would mostly fill the site.", "rates": [{"celsius": 25, "log10_per_second": {"r²SCAN+rVV10": -36.4, "CCSD(T) on a cluster": -41.5, "HSE06-D3(BJ)": -42.5, "rev-vdW-DF2": -36.6, "RPBE": -48.6, "ωB97M-V": -39.2}, "spread_in_decades": 6.1}, {"celsius": 250, "log10_per_second": {"r²SCAN+rVV10": -20.2, "CCSD(T) on a cluster": -23.1, "HSE06-D3(BJ)": -23.6, "rev-vdW-DF2": -20.3, "RPBE": -27.1, "ωB97M-V": -21.7}, "spread_in_decades": 3.4}, {"celsius": 600, "log10_per_second": {"r²SCAN+rVV10": -11.2, "CCSD(T) on a cluster": -13.0, "HSE06-D3(BJ)": -13.3, "rev-vdW-DF2": -11.3, "RPBE": -15.4, "ωB97M-V": -12.2}, "spread_in_decades": 2.1}]}, {"of": "From the adsorbed complex over the saddle. The molecule can desorb instead, so this doesn't rank gases by how readily they react.", "rates": [{"celsius": 25, "log10_per_second": {"r²SCAN+rVV10": -31.8, "CCSD(T) on a cluster": -36.7, "HSE06-D3(BJ)": -37.3, "rev-vdW-DF2": -31.2, "RPBE": null, "ωB97M-V": -34.4}, "spread_in_decades": 6.1}, {"celsius": 250, "log10_per_second": {"r²SCAN+rVV10": -13.2, "CCSD(T) on a cluster": -16.0, "HSE06-D3(BJ)": -16.3, "rev-vdW-DF2": -12.8, "RPBE": null, "ωB97M-V": -14.7}, "spread_in_decades": 3.5}, {"celsius": 600, "log10_per_second": {"r²SCAN+rVV10": -3.2, "CCSD(T) on a cluster": -4.9, "HSE06-D3(BJ)": -5.1, "rev-vdW-DF2": -3.0, "RPBE": null, "ωB97M-V": -4.1}, "spread_in_decades": 2.1}]}, {"of": "Backwards from the path's end over the saddle.", "rates": [{"celsius": 25, "log10_per_second": {"r²SCAN+rVV10": -20.6, "CCSD(T) on a cluster": -25.1, "HSE06-D3(BJ)": -23.5, "rev-vdW-DF2": -17.4, "RPBE": -16.3, "ωB97M-V": -22.6}, "spread_in_decades": 7.7}, {"celsius": 250, "log10_per_second": {"r²SCAN+rVV10": -6.1, "CCSD(T) on a cluster": -8.7, "HSE06-D3(BJ)": -7.8, "rev-vdW-DF2": -4.3, "RPBE": -3.7, "ωB97M-V": -7.3}, "spread_in_decades": 4.4}, {"celsius": 600, "log10_per_second": {"r²SCAN+rVV10": 1.7, "CCSD(T) on a cluster": 0.1, "HSE06-D3(BJ)": 0.6, "rev-vdW-DF2": 2.8, "RPBE": 3.1, "ωB97M-V": 1.0}, "spread_in_decades": 2.7}]}]}, "notes": ["A separate search over sites and conformers found no product of this equation alone that lies more than 0.05 eV below this path's."], "states": {"about": "All of these are r²SCAN+rVV10's, unless a key names another method. An atom's number is its place in the cell, and a bonded neighbour is any atom within about 1.3 times the sum of the covalent radii, which at a saddle can be a mere contact. Energies count from the surface before the step, with any arriving gas far away. An imaginary wavenumber is from DFT's curvature along a direction that the optimiser's model gave, so its size is a lower limit. Stiff vibrations are the harmonic ones above 1300 cm⁻¹, of the atoms around the reacting bonds alone. A slab's gap and edges are those of the whole thin slab at its k-points, surface states and underside included, so they aren't the material's own. Where a molecule has no bound empty level, its LUMO is a state of its box. The dipole is the whole cell's, and is positive where its positive end is on top.", "in_order": [{"state": "the surface before the step", "is": "a minimum", "lengths_Å": {"Si81–O85": 1.61}, "bonded_neighbours_Å": {"Si81": "F111 1.57, O85 1.61, O57 1.61, O78 1.61", "O85": "Si81 1.61, Si61 1.61"}, "bader_charges_e": {"Si81": 3.37, "O85": -1.68}, "gap_eV": {"r²SCAN+rVV10": 6.7, "HSE06-D3(BJ)": 7.77}, "band_edges_from_the_vacuum_eV": {"r²SCAN+rVV10": {"highest_filled": -8.22, "lowest_empty": -1.52}, "HSE06-D3(BJ)": {"highest_filled": -9.13, "lowest_empty": -1.36}}, "dipole_e_Å": -0.06, "angles_deg": {"Si81–O85–Si61": 141}}, {"state": "the arriving gas", "is": "a molecule of CH₂F₂", "lengths_Å": {"F115–C112": 1.36}, "stiff_vibrations_per_cm": [1451, 1527, 3032, 3103], "bonded_neighbours_Å": {"C112": "H114 1.09, H113 1.09, F115 1.36, F116 1.36", "F115": "C112 1.36"}, "bader_charges_e": {"C112": 1.25, "F115": -0.67}, "homo_lumo_gap_eV": {"r²SCAN+rVV10": 8.46, "HSE06-D3(BJ)": 9.2}}, {"state": "the adsorbed complex", "is": "a minimum off the path, the lowest that was found with the gas whole, which may lie at another site", "energy_eV": -0.39, "lengths_Å": {"F115–C112": 1.35, "F116–H102": 1.83, "F116–O98": 2.76}, "stiff_vibrations_per_cm": [1444, 1518, 3058, 3151], "bonded_neighbours_Å": {"O98": "H102 0.97, Si74 1.62", "H102": "O98 0.97", "C112": "H114 1.09, H113 1.09, F115 1.35, F116 1.39", "F115": "C112 1.35", "F116": "C112 1.39"}, "bader_charges_e": {"O98": -1.48, "H102": 0.64, "C112": 1.2, "F115": -0.67, "F116": -0.68, "sum over the atoms from the gas": 0.0}, "gap_eV": {"r²SCAN+rVV10": 6.78, "HSE06-D3(BJ)": 7.87}, "dipole_e_Å": -0.33}, {"state": "the path's start", "is": "a minimum", "energy_eV": -0.32, "lengths_Å": {"Si81–F115": 3.46, "O85–C112": 3.65, "F115–C112": 1.38, "Si81–O85": 1.61}}, {"state": "the saddle", "is": "a saddle", "energy_eV": 2.23, "lengths_Å": {"Si81–F115": 1.68, "O85–C112": 2.32, "F115–C112": 2.37, "Si81–O85": 1.74}, "angles_deg": {"C112–F115–Si81": 107, "O85–Si81–F115": 83, "F115–C112–O85": 58, "Si81–O85–C112": 106}, "imaginary_wavenumber_per_cm": 177, "stiff_vibrations_per_cm": [1357, 1510, 3131, 3327], "bonded_neighbours_Å": {"Si81": "O78 1.64, O57 1.68, O85 1.74, F115 1.68, F111 1.69", "O85": "Si61 1.62, Si81 1.74", "C112": "H114 1.08, H113 1.08, F116 1.26", "F115": "Si81 1.68"}, "bader_charges_e": {"Si81": 3.38, "O85": -1.57, "C112": 0.93, "F115": -0.84, "sum over the atoms from the gas": -0.13}, "gap_eV": {"r²SCAN+rVV10": 2.64, "HSE06-D3(BJ)": 3.86}, "dipole_e_Å": 0.16}, {"state": "the path's end", "is": "a minimum", "energy_eV": 0.18, "lengths_Å": {"Si81–F115": 1.57, "O85–C112": 1.4, "F115–C112": 2.64, "Si81–O85": 2.88}, "stiff_vibrations_per_cm": [1437, 1539, 3016, 3130], "bonded_neighbours_Å": {"Si81": "F115 1.57, F111 1.59, O57 1.60, O78 1.61", "O85": "C112 1.40, Si61 1.63", "C112": "H113 1.09, H114 1.10, F116 1.38, O85 1.40", "F115": "Si81 1.57"}, "bader_charges_e": {"Si81": 3.37, "O85": -1.41, "C112": 1.15, "F115": -0.86, "sum over the atoms from the gas": -0.28}, "gap_eV": {"r²SCAN+rVV10": 6.57, "HSE06-D3(BJ)": 7.62}, "dipole_e_Å": 0.01}]}, "structures": {"about": "Positions in Å of the reacting groups and the atoms that hold them, with the vacuum along +z. The minima and saddles are r²SCAN+rVV10's. The slab is periodic in its plane, so two bonded atoms may be printed a cell apart.", "the path's start": "O57 5.31 11.15 11.65; Si61 7.43 14.06 11.86; O78 3.78 13.13 12.40; Si81 5.12 12.31 12.75; O85 6.38 13.31 12.84; F111 4.96 11.63 14.16; C112 4.65 15.31 15.36; H113 4.27 16.24 14.93; H114 5.58 14.97 14.91; F115 3.70 14.33 15.18; F116 4.82 15.48 16.69", "the saddle": "O57 5.48 11.37 11.67; Si61 7.35 13.99 11.81; O78 3.71 13.13 12.45; Si81 4.97 12.25 13.01; O85 6.33 13.34 12.88; F111 4.28 10.84 13.64; C112 6.12 14.84 14.64; H113 5.31 15.15 14.00; H114 7.18 14.83 14.40; F115 4.96 12.76 14.60; F116 5.86 14.70 15.87", "the path's end": "O57 5.44 11.20 11.74; Si61 7.58 14.24 11.74; O78 3.63 12.89 12.52; Si81 4.60 11.71 13.00; O85 6.66 13.72 12.99; F111 3.79 10.44 13.51; C112 7.22 13.88 14.26; H113 6.41 13.99 14.99; H114 7.91 14.74 14.30; F115 5.31 12.07 14.35; F116 7.95 12.76 14.59"}, "run_times": ["r²SCAN+rVV10 relaxation in our DFT code, with the learned potential PET-MAD choosing the steps, 11 runs (111 to 116 atoms): 33 to 102 s each on 16 vCPUs (AMD EPYC, Intel Xeon).", "r²SCAN+rVV10 single point in our DFT code, with a search for lower electronic states, 14 runs (111 to 116 atoms): 44 to 163 s each on 16 vCPUs (AMD EPYC, Intel Xeon).", "search for the lowest product with the learned potential PET-MAD and D3(BJ) (116 atoms): 445 s on 16 vCPUs (AMD EPYC).", "search for the step's paths with the learned potential PET-MAD and D3(BJ) (116 atoms): 4,379 s on 16 vCPUs (AMD EPYC).", "starts for a second search with the learned potential PET-MAD and D3(BJ) (116 atoms): 313 s on 8 vCPUs (Intel Xeon).", "searches for saddles and their ends with a learned potential, and not DFT (116 atoms): 117 s on one shared H100.", "r²SCAN+rVV10 relaxation of a molecule in our DFT code, with the learned potential PET-MAD choosing the steps (5 atoms): 29 s on 8 vCPUs (AMD EPYC).", "r²SCAN+rVV10 single point of a molecule in our DFT code, with a search for lower electronic states (5 atoms): 26 s on 8 vCPUs (AMD EPYC).", "r²SCAN+rVV10 search for saddles and their ends in our DFT code, with the learned potential PET-MAD choosing the steps (116 atoms): 1,159 s on 16 vCPUs (Intel Xeon).", "first guesses at the step's saddles with the learned potential PET-MAD and D3(BJ) (116 atoms): 475 s on 16 vCPUs (AMD EPYC).", "relaxations with a learned potential, and not DFT (116 atoms): 37 s on one shared H100.", "checks of the proposed structures with the learned potential PET-MAD and D3(BJ) (116 atoms): 52 s on 8 vCPUs (AMD EPYC).", "rev-vdW-DF2 single point of a molecule in our DFT code, with a search for lower electronic states (5 atoms): 11 s on 8 vCPUs (AMD EPYC).", "RPBE single point of a molecule in our DFT code, with a search for lower electronic states (5 atoms): 7 s on 8 vCPUs (AMD EPYC).", "HSE06-D3(BJ) single point of a molecule in our DFT code, with a search for lower electronic states (5 atoms): 12 s on 8 vCPUs (AMD EPYC).", "ωB97M-V single point of a molecule in our DFT code, with a search for lower electronic states (5 atoms): 35 s on 8 vCPUs (AMD EPYC).", "rev-vdW-DF2 single point in our DFT code, with a search for lower electronic states (111 atoms): 32 s on 16 vCPUs (AMD EPYC).", "RPBE single point in our DFT code, with a search for lower electronic states (111 atoms): 22 s on 16 vCPUs (AMD EPYC).", "HSE06-D3(BJ) single point in our DFT code, with a search for lower electronic states (111 atoms): 13 s on one H200.", "ωB97M-V single point in our DFT code, with a search for lower electronic states (111 atoms): 28 s on one H200.", "rev-vdW-DF2 single points on 3 structures in our DFT code, with a search for lower electronic states (116 atoms): 383 s on 16 vCPUs (Intel Xeon).", "RPBE single points on 3 structures in our DFT code, with a search for lower electronic states (116 atoms): 308 s on 16 vCPUs (Intel Xeon).", "HSE06-D3(BJ) single points on 3 structures in our DFT code, with a search for lower electronic states (116 atoms): 598 s on 16 vCPUs (AMD EPYC).", "ωB97M-V single points on 3 structures in our DFT code, with a search for lower electronic states (116 atoms): 1,630 s on 16 vCPUs (AMD EPYC).", "r²SCAN+rVV10 force constants by finite differences in our DFT code, 4 runs (111 to 116 atoms): 260 to 1,296 s each on 16 vCPUs (AMD EPYC, Intel Xeon).", "r²SCAN+rVV10 force constants by finite differences in our DFT code (5 atoms): 101 s on 8 vCPUs (AMD EPYC).", "single points of a molecule or a capped cluster in HSE06-D3(BJ), ωB97M-V, r²SCAN+rVV10, in a triple-zeta basis, in our DFT code, 5 runs (5 to 16 atoms): 6 to 33 s each on 8 vCPUs (AMD EPYC, AMD EPYC 9755, Intel Xeon).", "CCSD(T) of a molecule or a capped cluster in a triple-zeta basis, with MP2 in a quadruple-zeta one, in our DFT code, 4 runs (11 to 16 atoms): 20 to 59 s each on 16 vCPUs (AMD EPYC, Intel Xeon).", "CCSD(T) of a molecule or a capped cluster in a triple-zeta basis, with MP2 in a quadruple-zeta one, in our DFT code (5 atoms): 12 s on 8 vCPUs (AMD EPYC 9755)."]}